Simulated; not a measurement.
{"fragment": "O2", "formula": "O2", "face": "Ru(10-15)", "about": "Part of a network of reactions for the thermal atomic layer deposition of Ru on itself. The slab was cut from the crystal at rev-vdW-DF2's lattice (a = 2.711, c = 4.276 Å), and is 7.2 Å thick, with its lowest 50% of atoms held. It has narrow (0001) terraces, between steps of both close-packed sorts. In rev-vdW-DF2's tests of this slab with Cl, CO and an adatom, a finer k-mesh than the energies' moved an energy of adsorption by up to 0.01 eV (0.6%), a wider cell (where the site was the same) by 0.01 eV (0.6%), and more held layers by 0.13 eV (7.0%), where the percentages are of those energies' mean size.", "method": "Plane-wave PAW DFT. rev-vdW-DF2 made the structures and vibrations, from starts that learned potentials proposed, and r²SCAN+rVV10, optB88-vdW and RPBE are single points on those structures. optB88-vdW is close kin to rev-vdW-DF2, so their agreement shows little, and RPBE has no dispersion, so it binds large fragments too weakly. A star marks what is adsorbed. Each fragment is alone in its cell on a clean face, where a film that grows is crowded and rough. Energies are electronic, with no zero-point energy unless they say so. The slab is Ru80, with its lowest 40 atoms held, in a cell of 1.35 nm² by 22.5 Å, with a dipole correction. Its k-mesh is 2×2 shifted for structures and 3×3 for energies, which are extrapolated from a Gaussian smearing of 0.2 eV. Each energy had a search for lower electronic states. rev-vdW-DF2's also tested for a magnet, and the other methods have spin only where it found one. Free molecules and solids were relaxed in rev-vdW-DF2 too, in cells and meshes of their own, and each method has one cutoff for them and the slab. Atoms count as bonded within 1.22 times the sum of their covalent radii plus 0.1 Å, and hollows of different stacking aren't told apart. Wavenumbers are with the slab held still, so by the reduced mass the stretch of a bond to one of its atoms is too low, by up to about half where that atom is much the lighter.", "search": "The learned potential PET-MAD relaxed 40 starts, which were made by bringing the free molecule down onto the face, and as that could put its centre on the slab, 24 more that were docked. It then tried 16 changes to the lowest. Another learned potential relaxed 48 more starts. DFT relaxed 3 of the proposed structures.", "known_errors": ["Against 9 binding energies of H, O and small molecules on Ru, Rh and Ir, derived from measurements, the mean absolute error was 0.33 eV (29% of the mean size) in rev-vdW-DF2, 0.49 (43%) in r²SCAN+rVV10, 0.33 (29%) in optB88-vdW and 0.29 (25%) in RPBE. In rev-vdW-DF2, all of them were too strong. RPBE's error is mostly that of NH₃ and two alkanes, which it binds too weakly or not at all. In rev-vdW-DF2, 7 differences between them of over 0.2 eV (0.61 on average) were 25% off, and 100% had the right sign. So rev-vdW-DF2 missed our pass mark (0.2 eV and 25%, with differences under 50% off and 85% right in sign). Trends between faces are barely tested. No measured case had a halogen, a precursor or a large ligand, or was on Mo or a compound.", "A random 75 early fragments were searched again, about three times as hard and from another seed. In rev-vdW-DF2 that found a state over 0.1 eV lower (3% of a mean formation energy) in 6 of them, by at most 0.8 eV. The larger ones among them had had about 50 to 65 starts on PET-MAD, where later ones have 112."], "first_starts_that_became_something_else_on_PET-MAD": {"2 O*": 13}, "adsorption_energy_eV": {"reaction": "O2(g) → O2*", "unpaired_electrons_in_the_gas": 2, "rev-vdW-DF2": -2.83, "r²SCAN+rVV10": -2.8, "optB88-vdW": -2.86, "RPBE": -2.23, "range": "0.63 eV, 24% of their mean size (0.06 eV without RPBE)", "signs": "agree"}, "formation_energy_eV": {"reaction": "2 H2O(g) → O2* + 2 H2(g)", "rev-vdW-DF2": 2.02, "r²SCAN+rVV10": 2.17, "optB88-vdW": 1.91, "RPBE": 2.49, "range": "0.58 eV, 27% of their mean size (0.26 eV without RPBE)", "signs": "agree"}, "desorption": {"about": "Whole, by detailed balance with an ideal gas, assuming that every collision sticks with no barrier, on 15 sites a nm². It may react sooner. The adsorbate's atoms vibrate harmonically on a rigid slab, with imaginary modes and those under 50 cm⁻¹ raised to that, which understates the entropy of what is loosely bound.", "°C": [200, 300, 400], "rev-vdW-DF2_zero_point_change_on_adsorbing_eV": 0.03, "free_energy_of_adsorption_at_10_Pa_eV": {"rev-vdW-DF2": [-1.65, -1.41, -1.17], "r²SCAN+rVV10": [-1.62, -1.38, -1.14], "optB88-vdW": [-1.68, -1.44, -1.2], "RPBE": [-1.05, -0.81, -0.57]}, "log10_rate_constant_per_s": {"rev-vdW-DF2": [-13.4, -8.3, -4.7], "r²SCAN+rVV10": [-13.1, -8.0, -4.4], "optB88-vdW": [-13.8, -8.6, -4.9], "RPBE": [-7.0, -3.0, -0.2], "range": [6.8, 5.6, 4.7], "range_without_RPBE": [0.7, 0.6, 0.5]}}, "in_rev-vdW-DF2": {"bonded": "O to 1 Ru (×2)", "bonds_to_the_slab_Å": {"O1–Ru(s)": [1.91], "O2–Ru(s)": [1.91]}, "own_bonds_Å": {"O1–O2": 1.45}, "bader_charge_e": -0.8, "bader_charges_e": {"O1": -0.4, "O2": -0.4}, "work_function_eV": {"clean": 4.87, "with_it": 5.26}, "d_band_centre_of_the_bonded_atoms_when_clean_eV": -1.32, "largest_move_of_a_slab_atom_Å": 0.1, "wavenumbers_cm-1": "85 201 211 394 513 586", "structure_Å": "O1 0.00 0.00 1.67; O2 -0.15 1.44 1.68; Ru(s) 0.59 -0.52 -0.07; Ru(s) 0.30 2.08 -0.07"}, "doubts": ["Some of these results are doubtful; see the notes after them."], "notes_on_the_results": {"doubts": ["In DFT 2 of its 3 starts didn't stay whole, and the lowest of those became 2 O*, so this minimum may be a high and short-lived one, whose energy is no guide to how strongly the face binds it."]}, "run_times": ["a search for a fragment's poses with the learned potential PET-MAD (82 atoms): 227 s on 16 vCPUs (AMD EPYC).", "relaxations with a learned potential, and not DFT (82 atoms): 13 s on one shared H100.", "rev-vdW-DF2 relaxation of a slab, 4 runs (80 to 82 atoms): 45 to 238 s each on 16 vCPUs (AMD EPYC, Intel Xeon).", "rev-vdW-DF2 single point on a slab, with a search for lower electronic states, 3 runs (80 to 82 atoms): 29 to 1,642 s each on 16 vCPUs (AMD EPYC, Intel Xeon).", "r²SCAN+rVV10 single point on a slab, with a search for lower electronic states, 2 runs (80 to 82 atoms): 156 to 179 s each on 16 vCPUs (AMD EPYC).", "optB88-vdW single point on a slab, with a search for lower electronic states, 2 runs (80 to 82 atoms): 54 to 60 s each on 16 vCPUs (AMD EPYC).", "RPBE single point on a slab, with a search for lower electronic states, 2 runs (80 to 82 atoms): 37 to 78 s each on 16 vCPUs (AMD EPYC, Intel Xeon).", "rev-vdW-DF2 force constants of an adsorbate by finite differences in the DFT code (82 atoms): 290 s on 16 vCPUs (AMD EPYC)."]}